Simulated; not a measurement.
{"formula": "BN", "crystal": "cubic BN", "space_group": "F-43m", "property": "how much a point defect lowers the lattice thermal conductivity", "of": {"defect": "F on N's site", "site": "4c (0.25, 0.25, 0.25)", "charge": 0, "unpaired_electrons": 0, "guest's_distance_from_that_site_in_r²SCAN_Å": 0.21, "masses_amu": {"F": 19.0, "N": 14.0}, "1e20_per_cm3_as_percent_of_the_atoms": 0.059}, "series": ["Defects on N's site in cubic BN, at a charge of 0, as scatterers of heat", "F on N's site in cubic BN, at each charge, as a scatterer of heat", "F on N's site in different crystals, at a charge of 0, as a scatterer of heat"], "method": {"programs": "VASP 6.6.1 for the forces, phono3py 4.13 for three-phonon scattering and the Boltzmann equation, FourPhonon 1.3 for four-phonon scattering, and our own scripts for the sum over the three lowest branches, isotope scattering (by Tamura's formula), relaxations, force constants and T-matrix", "steps": ["The defect's spin and starting structure were taken from a separate search of ours in VASP, among several structures. By that search's energies in r²SCAN, set against HSE06's band edges, this is its stable charge for Fermi levels from 4.9 to 5.79 eV above the valence-band top, in a gap of 5.79 eV.", "It was relaxed in r²SCAN in supercells of 64 and 216 sites, and from r²SCAN's structure in HSE06 and in PBEsol in 64, each at that method's own lattice constants. Since one k-point can distort a defect in the small supercell, r²SCAN relaxed it there with 4 symmetric ones, and the force that one alone then leaves was taken out of the other two methods' relaxations. Its distances and stretching constants are given for the large supercell in r²SCAN, and for the small one in the other two.", "In each of those, force constants were calculated for the guest and its first neighbours, and for any far-moved or spin-bearing atoms and their neighbours, by moves of ±0.02 Å, with symmetry used for equivalent atoms. In r²SCAN's small supercell that was done for the nearest 17 atoms, out to about the second neighbours, and every method takes the outer ones' part from there. HSE06 and PBEsol take the change from the small supercell to the large one from r²SCAN. Further out, to about 7 Å, the change in the force constants comes from the defect's strain and the pure crystal's third-order constants.", "Each phonon's rate of scattering is the T-matrix's, which holds to all orders for one defect in an endless crystal (after Mingo and others, 2010). It's averaged over the defect's orientations, multiplied by the concentration, and added to the phonon's other rates. A rate that is given for a frequency is a weighted mean over the phonons within about 12% of it, each scaled to it as the fourth power (or within about 20% and as the square, for the pure crystal's). So near a sharp resonance it can be far from the rate at that very frequency. Mass and bonds interfere, so their separate parts don't add up to the whole. A resonance here is a frequency at which one scattering channel's phase shift rises through an odd multiple of π/2, where that channel scatters as strongly as it can. It may be sharp or very broad, and is counted only if the shift goes on by at least 0.1π before it falls back. The shifts are found with the crystal's spectrum smoothed over about 0.2% of its highest frequency, so a resonance that needs a sharper feature of that spectrum, such as a flat band's edge, isn't counted. In 200 tests on coarser grids of frequencies and wavevectors, 96% gave the same result within 3%. In the others the lowest resonance moved by up to 60%, or was found on only one grid.", "The pure crystal was relaxed in each method, at 0 K and with no thermal expansion. HSE06's was relaxed in r²SCAN with the hybrid's change in the forces and stress added, as found in a supercell of 64 atoms.", "Its harmonic force constants come from moving each atom by ±0.02 Å, in r²SCAN in a supercell of 216 atoms. HSE06's and PBEsol's are those, plus the method's own difference from r²SCAN in 64 atoms. Each supercell has one k-point, away from Γ, and a cutoff of 420 eV. The dipoles' long-range part has VASP's Born charges in PBEsol, and the electronic permittivity in r²SCAN from our DFT code. It's multiplied by 0.97 in HSE06 and 0.83 in PBEsol, as fitted to their distant force constants.", "Its third- and fourth-order constants were fitted to the forces in small, randomly shaken supercells, in r²SCAN and in PBEsol. HSE06 has no fit of its own. It takes r²SCAN's, with the third order multiplied by 1.06, the ratio of the two methods' cubic forces in one shaken supercell.", "The conductivity is the lattice's alone, with three-phonon, four-phonon and natural isotope scattering, and is a mean over directions unless one is named. Relaxation times were summed over a mesh of 29,791 wavevectors, except in the three lowest branches, which our own script summed over 6,000 distinct ones that crowd towards Γ. There the three- and four-phonon rates are interpolated, with the three-phonon ones near Γ calculated on meshes two and four times as fine. For longer waves than were calculated, both are taken to fall as the square of the frequency. What the full solution of the Boltzmann equation adds to the relaxation times' result was taken from a mesh of 9,261 wavevectors, and the tunnelling between branches was added."], "known_error": "This method missed our pass mark against measurements at 300 K. For 11 impurities that give few free carriers, r²SCAN's added thermal resistivity is typically off by a factor of 1.6, either way, where the mark was 1.5. The worst three are off by 2.5 to 3, and the conductivity itself typically by 22%. Of 21 pairs of their samples that differ clearly, 15 are in the right order. A twelfth impurity gave no result. The change in the force constants is cut off beyond the nearest atoms, in every method alike. Against r²SCAN's own forces for a frozen sound wave, on ten dopants, that put the bonds' part of the scattering off by about 10% in the middle of the acoustic band, and by a typical factor of 1.5 (2.7 at worst) at the lowest frequencies tested, either way. Against published calculations of 12 defects, r²SCAN's added resistivity is within 40% for nine. For three shallow dopants it's about two to four times smaller than theirs, which we haven't explained."}, "results": {"r²SCAN": {"mean_conductivity_at_300_K_W_per_m_K": {"pure": 788, "1e17 per cm³": 785, "1e18 per cm³": 764, "1e19 per cm³": 638, "1e20 per cm³": 308, "1e21 per cm³": 86.2}, "defects_per_cm3_that_lower_it_by": {"a tenth": 4.1e+18, "half": 5.7e+19}, "with_1e20_defects_per_cm3": {"fall_at_300_K_percent": 61, "added_thermal_resistivity_at_300_K_m_K_per_kW": 2.0, "conductivity_at_300_K_with_part_of_the_scattering_W_per_m_K": {"the change of mass alone": 738, "the change of the bonds alone": 303}, "other_conductivities_W_per_m_K": {"at 200 K": {"pure": 1530, "with_defects": 411}, "at 400 K": {"pure": 588, "with_defects": 282}, "at 600 K": {"pure": 414, "with_defects": 244}, "with boundaries that limit free paths to 20 nm, at 300 K": {"pure": 67.5, "with_defects": 55.2}, "with boundaries that limit free paths to 100 nm, at 300 K": {"pure": 216, "with_defects": 131}, "with boundaries that limit free paths to 1000 nm, at 300 K": {"pure": 535, "with_defects": 219}}, "below_which_half_of_the_heat_is_carried_by_relaxation_times_at_300_K": {"frequency_THz": {"pure": 11}, "free_path_nm": {"pure": 270}}, "mean_scattering_rates_of_phonons_at_300_K_per_ns": {"3 THz": {"by_the_defects": 1.9, "by_their_mass_alone": 0.0036, "by_their_bonds_alone": 1.6, "in_the_pure_crystal": 5.4}, "4 THz": {"by_the_defects": 18, "by_their_mass_alone": 0.012, "by_their_bonds_alone": 9.1, "in_the_pure_crystal": 9.0}, "6 THz": {"by_the_defects": 78, "by_their_mass_alone": 0.065, "by_their_bonds_alone": 530, "in_the_pure_crystal": 19}, "8 THz": {"by_the_defects": 150, "by_their_mass_alone": 0.23, "by_their_bonds_alone": 93, "in_the_pure_crystal": 27}, "12 THz": {"by_the_defects": 82, "by_their_mass_alone": 1.8, "by_their_bonds_alone": 73, "in_the_pure_crystal": 39}, "16 THz": {"by_the_defects": 140, "by_their_mass_alone": 9.0, "by_their_bonds_alone": 140, "in_the_pure_crystal": 69}}}, "lowest_resonance": {"frequency_THz": 5.0}, "the_guest's_neighbours": [{"to": "1 B", "distance_Å": 1.54, "stretching_constant_eV_per_Å2": -0.2}, {"to": "3 B", "distance_Å": 1.94, "stretching_constant_eV_per_Å2": -1.9}], "N's_neighbours_in_the_pure_crystal": [{"to": "4 B", "distance_Å": 1.56, "stretching_constant_eV_per_Å2": 9.3}], "principal_stiffnesses_against_moving_that_atom_alone_eV_per_Å2": {"F": [4.5, 4.5, 6.9], "N in the pure crystal": [38.5, 38.5, 38.5]}}, "HSE06": {"mean_conductivity_at_300_K_W_per_m_K": {"pure": 879, "1e17 per cm³": 875, "1e18 per cm³": 847, "1e19 per cm³": 697, "1e20 per cm³": 326, "1e21 per cm³": 90.7}, "defects_per_cm3_that_lower_it_by": {"a tenth": 3.6e+18, "half": 5.1e+19}, "with_1e20_defects_per_cm3": {"fall_at_300_K_percent": 63, "added_thermal_resistivity_at_300_K_m_K_per_kW": 1.9, "conductivity_at_300_K_with_part_of_the_scattering_W_per_m_K": {"the change of mass alone": 823, "the change of the bonds alone": 320}, "other_conductivities_W_per_m_K": {"at 200 K": {"pure": 1720, "with_defects": 429}, "at 400 K": {"pure": 651, "with_defects": 302}, "at 600 K": {"pure": 460, "with_defects": 265}, "with boundaries that limit free paths to 20 nm, at 300 K": {"pure": 69.4, "with_defects": 56.9}, "with boundaries that limit free paths to 100 nm, at 300 K": {"pure": 226, "with_defects": 136}, "with boundaries that limit free paths to 1000 nm, at 300 K": {"pure": 579, "with_defects": 228}}, "below_which_half_of_the_heat_is_carried_by_relaxation_times_at_300_K": {"frequency_THz": {"pure": 11}, "free_path_nm": {"pure": 310}}, "mean_scattering_rates_of_phonons_at_300_K_per_ns": {"3 THz": {"by_the_defects": 2.2, "by_their_mass_alone": 0.0034, "by_their_bonds_alone": 1.7, "in_the_pure_crystal": 4.7}, "4 THz": {"by_the_defects": 26, "by_their_mass_alone": 0.011, "by_their_bonds_alone": 11, "in_the_pure_crystal": 8.4}, "6 THz": {"by_the_defects": 50, "by_their_mass_alone": 0.062, "by_their_bonds_alone": 380, "in_the_pure_crystal": 16}, "8 THz": {"by_the_defects": 170, "by_their_mass_alone": 0.22, "by_their_bonds_alone": 96, "in_the_pure_crystal": 23}, "12 THz": {"by_the_defects": 76, "by_their_mass_alone": 1.7, "by_their_bonds_alone": 74, "in_the_pure_crystal": 35}, "16 THz": {"by_the_defects": 140, "by_their_mass_alone": 8.7, "by_their_bonds_alone": 140, "in_the_pure_crystal": 65}}}, "lowest_resonance": {"frequency_THz": 4.9}, "the_guest's_neighbours": [{"to": "1 B", "distance_Å": 1.52, "stretching_constant_eV_per_Å2": 0.8}, {"to": "3 B", "distance_Å": 1.93, "stretching_constant_eV_per_Å2": -2.0}], "N's_neighbours_in_the_pure_crystal": [{"to": "4 B", "distance_Å": 1.56, "stretching_constant_eV_per_Å2": 10.5}], "principal_stiffnesses_against_moving_that_atom_alone_eV_per_Å2": {"F": [4.4, 4.4, 7.7], "N in the pure crystal": [40.2, 40.2, 40.2]}}, "PBEsol": {"mean_conductivity_at_300_K_W_per_m_K": {"pure": 844, "1e17 per cm³": 841, "1e18 per cm³": 821, "1e19 per cm³": 706, "1e20 per cm³": 368, "1e21 per cm³": 113}, "defects_per_cm3_that_lower_it_by": {"a tenth": 5.1e+18, "half": 7.2e+19}, "with_1e20_defects_per_cm3": {"fall_at_300_K_percent": 56, "added_thermal_resistivity_at_300_K_m_K_per_kW": 1.5, "conductivity_at_300_K_with_part_of_the_scattering_W_per_m_K": {"the change of mass alone": 789, "the change of the bonds alone": 366}, "other_conductivities_W_per_m_K": {"at 200 K": {"pure": 1640, "with_defects": 541}, "at 400 K": {"pure": 626, "with_defects": 319}, "at 600 K": {"pure": 436, "with_defects": 264}, "with boundaries that limit free paths to 20 nm, at 300 K": {"pure": 69.5, "with_defects": 57.1}, "with boundaries that limit free paths to 100 nm, at 300 K": {"pure": 225, "with_defects": 139}, "with boundaries that limit free paths to 1000 nm, at 300 K": {"pure": 566, "with_defects": 251}}, "below_which_half_of_the_heat_is_carried_by_relaxation_times_at_300_K": {"frequency_THz": {"pure": 11}, "free_path_nm": {"pure": 290}}, "mean_scattering_rates_of_phonons_at_300_K_per_ns": {"3 THz": {"by_the_defects": 1.0, "by_their_mass_alone": 0.0037, "by_their_bonds_alone": 0.84, "in_the_pure_crystal": 5.2}, "4 THz": {"by_the_defects": 7.5, "by_their_mass_alone": 0.012, "by_their_bonds_alone": 4.3, "in_the_pure_crystal": 9.2}, "6 THz": {"by_the_defects": 88, "by_their_mass_alone": 0.069, "by_their_bonds_alone": 490, "in_the_pure_crystal": 17}, "8 THz": {"by_the_defects": 17, "by_their_mass_alone": 0.25, "by_their_bonds_alone": 25, "in_the_pure_crystal": 23}, "12 THz": {"by_the_defects": 110, "by_their_mass_alone": 2.1, "by_their_bonds_alone": 100, "in_the_pure_crystal": 37}, "16 THz": {"by_the_defects": 130, "by_their_mass_alone": 9.2, "by_their_bonds_alone": 130, "in_the_pure_crystal": 69}}}, "lowest_resonance": {"frequency_THz": 4.9}, "the_guest's_neighbours": [{"to": "1 B", "distance_Å": 1.61, "stretching_constant_eV_per_Å2": -2.8}, {"to": "3 B", "distance_Å": 1.9, "stretching_constant_eV_per_Å2": -2.3}], "N's_neighbours_in_the_pure_crystal": [{"to": "4 B", "distance_Å": 1.56, "stretching_constant_eV_per_Å2": 10.0}], "principal_stiffnesses_against_moving_that_atom_alone_eV_per_Å2": {"F": [3.3, 4.1, 4.1], "N in the pure crystal": [37.6, 37.6, 37.6]}}}, "agreement": "At 300 K, 1e20 of these defects per cm³ lower the mean conductivity by 61% in r²SCAN, 63% in HSE06 and 56% in PBEsol. So the methods roughly agree on the added resistivity, whose largest value is 1.29 times the smallest. Beside that of the N that it replaces, the guest's mean stiffness is 86% lower in r²SCAN, 86% lower in HSE06 and 90% lower in PBEsol. In every method the change of the bonds alone scatters more than that of mass. The lowest resonance is at 5.0 THz in r²SCAN, 4.9 THz in HSE06 and 4.9 THz in PBEsol.", "structure": {"host": {"cell_in_Å": {"r²SCAN": {"a": 3.613}, "HSE06": {"a": 3.597}, "PBEsol": {"a": 3.607}}, "sites_in_r²SCAN": [["B", "4a", 0.0, 0.0, 0.0], ["N", "4c", 0.25, 0.25, 0.25]], "starting_structure": "a measured one from the Crystallography Open Database"}, "the_guest's_place_in_r²SCAN_as_fractions_of_the_cell": [0.216, 0.284, 0.284], "nearby_atoms_in_r²SCAN_in_Å_from_the_guest_with_x_along_a_and_y_in_the_plane_of_a_and_b": [["F", 0.0, 0.0, 0.0], ["B", -0.89, 0.89, 0.89], ["B", -0.94, -1.2, -1.2], ["B", 1.2, 0.94, -1.2], ["B", 1.2, -1.2, 0.94], ["N", -1.7, 1.7, -0.11], ["N", -1.7, -0.11, 1.7], ["N", 0.11, 1.7, 1.7], ["N", 1.94, 1.69, -0.13], ["N", -1.69, -1.94, -0.13], ["N", -1.69, -0.13, -1.94], ["N", 0.13, 1.69, -1.94], ["N", 1.94, -0.13, 1.69], ["N", 0.13, -1.94, 1.69], ["N", 1.94, -1.94, -0.12], ["N", 0.12, -1.94, -1.94], ["N", 1.94, -0.12, -1.94]]}, "notes": {"on all the methods": ["These values are for this defect alone, spread at random, with no clusters or precipitates. The higher concentrations may be far more than the crystal can dissolve.", "Spin–orbit coupling is left out.", "In r²SCAN, the added resistivity at 1e20 per cm³ changes by 1.7% without the finest mesh of wavevectors, by relaxation times, and by 4.2% if the second neighbours' own force constants come from the strain alone.", "In the small supercell, one k-point leaves a force of up to 0.25 eV/Å in r²SCAN on the structure that was relaxed with several. So the defect feels its periodic images strongly there, and the other methods' differences from r²SCAN are less sure.", "The pure crystal's own force constants and scattering rates were calculated once beforehand, in 86 core-hours, which the runs below leave out."], "on r²SCAN": ["One distortion of the atoms around the defect is nearly unstable, with 4.9% of its stiffness in the pure crystal. Small errors in the force constants then matter much, so these values are rough.", "Left free, it lost some of the symmetry of r²SCAN's structure in the small supercell, but gained only 2 meV by that. The single k-point lacks that symmetry too and is the likely cause, so it was relaxed again with the symmetry held, and that is the structure used."], "on HSE06": ["One distortion of the atoms around the defect is nearly unstable, with 4.3% of its stiffness in the pure crystal. Small errors in the force constants then matter much, so these values are rough."], "on PBEsol": ["One distortion of the atoms around the defect is nearly unstable, with 4.3% of its stiffness in the pure crystal. Small errors in the force constants then matter much, so these values are rough.", "Left free, it lost some of the symmetry of r²SCAN's structure in the small supercell, but gained under 1 meV by that. The single k-point lacks that symmetry too and is the likely cause, so it was relaxed again with the symmetry held, and that is the structure used."]}, "run_times": ["r²SCAN relaxation in VASP (64 atoms): 411 s on 32 vCPUs (AMD EPYC).", "r²SCAN relaxation in VASP, 3 runs (64 to 216 atoms): 30 to 1,162 s each on 16 vCPUs (AMD EPYC, Intel Xeon).", "r²SCAN force constants in VASP, 3 runs (64 to 216 atoms): 636 to 2,198 s each on 16 vCPUs (AMD EPYC).", "the change in the force constants, and the supercell's stability, 4 runs: 2 to 3 s each on 4 vCPUs (AMD EPYC).", "the change in the force constants, matched between the supercells, 3 runs: 1 s each on 4 vCPUs (Intel Xeon).", "the T-matrix, and the Boltzmann equation in phono3py, 3 runs: 286 to 445 s each on 16 vCPUs (AMD EPYC, Intel Xeon).", "the scattering's phase shifts, for any resonances, 3 runs: 80 to 96 s each on 16 vCPUs (Intel Xeon).", "HSE06 relaxation in VASP (64 atoms): 186 s on 16 vCPUs (AMD EPYC).", "HSE06 force constants in VASP (64 atoms): 773 s on 16 vCPUs (Intel Xeon).", "PBEsol relaxation in VASP, 2 runs (64 atoms): 63 s each on 16 vCPUs (AMD EPYC).", "PBEsol force constants in VASP (64 atoms): 145 s on 16 vCPUs (AMD EPYC)."]}